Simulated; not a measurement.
{"formula": "ReB2", "space_group": "P6_3/mmc", "property": "the bulk modulus, at the volume where the RPA's energy is least", "method": {"name": "the RPA on the bulk modulus, starting from the crystal as relaxed in r²SCAN", "program": "VASP 6.6.1; our DFT code", "by_quantity": ["bulk modulus: RPA"], "in_general": "Exact exchange plus correlation in the random-phase approximation (RPA), on r²SCAN's orbitals, at five volumes, without vibrations. The ground state's own method gives the curve's shape. Against measurements listed by Goldzak et al. (2022) and Levämäki et al. (2014), it missed on average by 2% for seven simple insulators, 4% for ten nonmagnetic transition metals and 7% for five soft metals. r²SCAN missed by 3, 8 and 6%. VASP gives the exchange and correlation energies, or our DFT code for a soft metal, and in a check the other repeats them. Our own scripts choose the cells, combine and extrapolate the runs, and fit the curve.", "caveats": ["VASP freezes the 4f shell of Re, which can tilt the RPA's energy with the volume. In our tests at two volumes 15% apart, VASP favoured the smaller more than a second program, our DFT code, did, by 25 meV per atom in HfO₂, 11 in KTaO₃ and 15 in WO₃.", "The error allows for that.", "The error is judged from the energies' scatter and their changes with the settings, and from the error of the volume, on which a modulus depends steeply. It leaves out the RPA's own error."]}, "notes": ["VASP calculated the energy by the RPA, with exact exchange, on r²SCAN's orbitals, at 7.43, 8.21, 9.07, 10.03 and 11.08 Å³ per atom. The cell's shape changes as it does under a slight pressure in r²SCAN. At each volume, r²SCAN relaxed the atoms.", "VASP freezes the 4f shell of Re, which can tilt the RPA's energy with the volume. In our tests at two volumes 15% apart, VASP favoured the smaller more than a second program, our DFT code, did, by 25 meV per atom in HfO₂, 11 in KTaO₃ and 15 in WO₃. The error allows for that.", "The error is judged from the energies' scatter and their changes with the settings, and from the error of the volume, on which a modulus depends steeply. It leaves out the RPA's own error. The calculations went as far as 72 k-points."], "values": {"bulk_modulus_by_the_RPA_in_GPa": 353}, "structure": {"cell": {"a": 2.903, "c": 7.461}, "sites": [["Re", "2c", "1/3", "2/3", 0.25], ["B", "4f", "1/3", "2/3", 0.5481]], "relaxed_in": "r²SCAN", "starting_structure": "a measured one from the Crystallography Open Database"}, "notes_on_the_results": {"notes": ["Bulk modulus by the RPA: 353 ± 22 GPa, at zero pressure and without vibrations. That is at 9.04 Å³ per atom, where its energy is least.", "From the same cells r²SCAN gives 347 GPa, at its own 9.07 Å³ per atom. The two methods' own moduli differ by no more than the error, so this doesn't settle which is the larger.", "At those volumes the RPA's energy lies 446, 91, 0, 113 and 353 meV per atom above the lowest of them, and r²SCAN's figures are 452, 105, 0, 92 and 341.", "r²SCAN's curve is scaled and tilted to fit the RPA's energies, which scatter about it by 11.7 meV per atom. The symmetry is kept, so nothing here tests whether the crystal is stable."], "on_the_method": {"uncertainty_of_the_calculation": {"bulk modulus": "21 GPa"}}}, "run_times": {"this_calculation": ["Our DFT code, r²SCAN relaxation in a fixed cell, 5 runs (6 atoms, 2,023 k-points): from 6 s to 10 s (both of those: 3 steps) on 4 vCPUs (AMD EPYC), summing to 38 s.", "Our DFT code, r²SCAN relaxation in a fixed cell, 2 runs (6 atoms, 2,023 k-points, 3 steps): 4 to 10 s each on 16 vCPUs."]}}